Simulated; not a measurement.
{"formula": "MnAs", "space_group": "P6_3/mmc", "property": "electric field gradients and quadrupole couplings", "method": {"name": "r²SCAN", "program": "dft", "known_error": "In our tests on 74 crystals, none a known magnet or with a U, 83 quadrupole couplings lay typically 10% from the measured ones, but small ones can be far off, and in four salts with nearly degenerate d orbitals Fe's Mössbauer splittings were mostly 1.6 to 3 times too large."}, "notes": ["The gradients are for atoms at rest. Vzz is the tensor's principal value of largest size. A coupling is the size of eQVzz/h, for the isotope's tabulated quadrupole moment Q (Stone, IAEA, INDC(NDS)-0833, 2021).", "The gradients are those of the magnetic state, whose order, uneven filling of the orbitals or slight distortion can give a site a gradient or an asymmetry that the structure's symmetry forbids. Where it makes a site's atoms differ, the largest is given. An NQR line leaves out the hyperfine field of that order, which would split it.", "The remaining notes are on the crystal's structure and ground state.", "r²SCAN can give a metal moments that are too large, or that the real one lacks, and can choose the wrong order.", "r²SCAN's large moments on Mn made several metals' volumes over 5% too large in our tests."], "caution": "Some of these results are doubtful; see the notes after them.", "structure": {"cell": {"a": 3.749, "c": 5.72}, "sites": [["Mn", "2a", 0, 0, 0], ["As", "2c", "1/3", "2/3", 0.25]], "relaxed_in": "r²SCAN", "starting_structure": "a calculated one from the Materials Project"}, "values": {"sites": {"Mn": {"Vzz_1e21_V_per_m2": -2.62, "asymmetry": 0.02, "isotope": "55Mn", "quadrupole_coupling_size_MHz": 20.9, "highest_NQR_line_MHz": 6.28}, "As": {"Vzz_1e21_V_per_m2": 1.65, "asymmetry": 0.09, "Vzz_axis": "along c", "isotope": "75As", "quadrupole_coupling_size_MHz": 12.4, "highest_NQR_line_MHz": 6.23}}}, "ground_state": {"method": "r²SCAN", "program": "dft", "energy_above_hull_meV_per_atom": 0, "magnetic_order": "ferromagnetic"}, "notes_on_the_results": {"notes": ["By Löwdin's projections, As's p orbital along the axis of Vzz holds 1.33 electrons, and the two across it 1.34 each on average. These counts move charge from anions to cations, so they compare only between sites with like neighbours, and to about 0.03 electron. So small an imbalance says little about the gradient.", "At Mn, a coarser mesh of k-points may change the gradient by up to a quarter, or by 0.04 × 10²¹ V/m² where it is small.", "The remaining notes are on the crystal's structure and ground state.", "The crystal's relaxation began in space group Pnma with 8 atoms in the primitive cell, and ended within 0.03 Å of the higher symmetry of space group P6_3/mmc."]}, "run_times": {"this_property": ["r²SCAN single point with electric field gradients, 2 runs (8 atoms, spin-polarised): 39 s (1,344 k-points) and 76 s (2,700 k-points) on 16 vCPUs (AMD EPYC).", "r²SCAN single point (8 atoms, 648 k-points, spin-polarised): 38 s on 16 vCPUs (Intel Xeon).", "Together these used 41 vCPU-minutes."]}}